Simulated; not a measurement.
{"formula": "YCo2Al9", "space_group": "P6/mmm", "property": "Bader charges", "method": {"name": "r²SCAN, with Bader's analysis of the density", "program": "our DFT code", "known_error": "In our tests on over 100 crystals, our DFT code's and VASP's mean charges of an element differed by 0.01 e in the median, and by about 0.3 e at most, in perchlorates, where our DFT code's match a calculation with all the electrons."}, "notes": ["Sites are numbered by element in the order of the structure's list, and are given only where an element's atoms differ by 0.05 e or more.", "A Bader charge is not an oxidation state: in a salt it's usually smaller, and in an alloy it also counts how the atoms share the space.", "Our own script averages the atoms' charges, and gives any maximum of the density on a bond between two like atoms of a non-metal or metalloid to those atoms.", "Electrons between the atoms, as in an electride, count as an atom's unless the density has a maximum there.", "The remaining notes are on the crystal's structure and ground state.", "r²SCAN puts the magnetic metals Cr, Fe and Co too low in energy beside many of their compounds, so one that has been made can seem unstable, most of all where that element is among its competing phases."], "structure": {"cell": {"a": 7.787, "c": 3.814}, "sites": [["Y", "1a", 0, 0, 0], ["Co", "2c", "1/3", "2/3", 0], ["Al", "3f", 0.5, 0, 0], ["Al", "6m", 0.2116, 0.4232, 0.5]], "relaxed_in": "r²SCAN", "starting_structure": "a guess, made by putting other elements into a structure that a learned potential had relaxed, and scaling its cell"}, "values": {"mean_charges_e": {"Y": 1.6, "Co": -5.3, "Al": 1.0}, "charges_of_unlike_sites_e": {"Al1": 1.6, "Al2": 0.7}, "mean_basin_volumes_Å3": {"Y": 19.5, "Co": 33.9, "Al": 12.6}}, "ground_state": {"method": "r²SCAN", "program": "our DFT code", "energy_above_hull_meV_per_atom": 61, "magnetic_order": "none"}, "run_times": {"this_property": ["Our DFT code, r²SCAN single point with Bader charges (12 atoms, 637 k-points): 37 s on 4 vCPUs (AMD EPYC)."]}}